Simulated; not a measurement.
{"formula": "Gd5O4(SeO3)2Br3", "space_group": "C2/m", "property": "phonon spectrum", "method": {"name": "harmonic phonons by finite displacements in r²SCAN", "program": "The DFT code for the forces and phonopy 4.13 for the interpolation, with our own scripts for the force constants and sums", "known_error": "In our tests of r²SCAN on magnetic insulators, mostly with a U, the highest optical frequency at Γ, without any longitudinal shift, was typically 1% from the measured one and at worst 35% (17 crystals), and the entropy, which lacks the spins' part, up to 22% too low (4)."}, "notes": ["The force constants are from frozen waves at 6 distinct wavevectors, on a superlattice that is at least 11 Å across.", "The LO–TO splitting is from Born charges and ε∞ found by perturbation theory with PBEsol, on the crystal as relaxed in PBEsol, so the longitudinal modes and the highest frequency are less sure than the rest.", "The optical frequencies at Γ are without the shift of the longitudinal modes.", "The sums over the modes are given whether or not the crystal survives to each temperature, and leave out anharmonicity, thermal expansion and the spins' part.", "An instability between the calculated wavevectors could be missed, as could a weak one to a uniform strain.", "The Debye temperature is that of a Debye spectrum with the same mean frequency, and can lie far from the usual one, which rests on the sound waves.", "The dispersion's lines are in the reciprocal axes of the conventional cell, and run from Γ up to the wave that doubles the primitive cell. A point with * is interpolated, which is least sure for the lowest branches, and can make a real mode imaginary. At ζ = 0 the longitudinal modes have their shift for that direction.", "Wavevectors q are in the reciprocal axes of the conventional cell.", "The remaining notes are on the crystal's structure and ground state.", "The gap in r²SCAN is typically 20 to 30% too narrow, by our tests.", "r²SCAN can choose the wrong magnetic order, or give one to a crystal that really has none."], "caution": "The crystal's structure or ground state is in some doubt; see the notes after the results.", "structure": {"cell": {"a": 12.444, "b": 5.506, "c": 10.126, "beta": 91.77}, "sites": [["Gd", "2a", 0, 0, 0], ["Gd", "4i", 0.2912, 0, 0.1014], ["Gd", "4i", 0.3925, 0, 0.7696], ["Se", "4i", 0.0835, 0, 0.6958], ["Br", "2d", 0, 0.5, 0.5], ["Br", "4i", 0.1796, 0, 0.3623], ["O", "4i", 0.2136, 0, 0.7403], ["O", "8j", 0.0466, 0.2363, 0.7998], ["O", "8j", 0.1463, 0.2533, 0.0579]], "relaxed_in": "r²SCAN", "starting_structure": "a calculated one from the Open Quantum Materials Database"}, "values": {"has_imaginary_modes": false, "highest_frequency_cm-1": 917, "optical_frequencies_at_gamma_cm-1": [37, 48, 52, 67, 82, 83, 90, 91, 97, 98, 108, 111, 112, 117, 119, 125, 130, 130, 132, 138, 141, 146, 151, 158, 172, 179, 192, 196, 211, 217, 224, 253, 269, 288, 311, 321, 328, 342, 361, 386, 397, 406, 407, 416, 422, 457, 482, 494, 535, 554, 558, 620, 623, 691, 704, 880, 883], "highest_longitudinal_frequency_at_gamma_cm-1": 917, "frequencies_at_zone_boundary_cm-1": {"q = (0, 0, 1/2)": [16, 20, 35, 42, 44, 46, 71, 79, 84, 90, 93, 96, 97, 98, 110, 112, 122, 124, 129, 131, 133, 134, 137, 146, 151, 152, 158, 172, 184, 192, 194, 215, 217, 223, 254, 267, 289, 311, 321, 329, 342, 360, 386, 396, 406, 410, 416, 422, 482, 484, 536, 541, 554, 569, 621, 622, 699, 705, 882, 883], "q = (1, 0, 1/2)": [29, 44, 54, 61, 64, 65, 73, 76, 78, 82, 93, 94, 102, 102, 110, 110, 114, 117, 125, 127, 131, 131, 135, 159, 161, 172, 178, 181, 181, 185, 194, 200, 216, 231, 248, 267, 279, 299, 344, 346, 358, 362, 380, 392, 414, 416, 420, 423, 456, 472, 513, 536, 537, 581, 622, 622, 722, 739, 892, 903], "q = (1, 0, 0)": [33, 37, 52, 60, 64, 66, 68, 74, 81, 88, 94, 96, 97, 105, 107, 112, 115, 118, 120, 127, 129, 135, 135, 160, 163, 172, 181, 181, 182, 185, 187, 201, 217, 232, 246, 269, 280, 299, 344, 346, 355, 362, 384, 392, 414, 416, 420, 430, 458, 459, 512, 536, 538, 581, 621, 622, 727, 735, 890, 907], "q = (1/2, 1/2, 1/2)": [35, 49, 50, 59, 74, 74, 80, 86, 88, 89, 93, 93, 99, 102, 103, 111, 117, 119, 123, 128, 134, 137, 148, 155, 158, 166, 170, 179, 180, 186, 190, 201, 213, 214, 272, 310, 318, 346, 360, 368, 374, 378, 383, 406, 412, 420, 432, 452, 457, 464, 473, 503, 518, 541, 671, 674, 695, 696, 882, 883], "q = (1/2, 1/2, 0)": [42, 45, 48, 54, 73, 80, 81, 83, 88, 89, 93, 93, 100, 104, 106, 111, 115, 121, 121, 130, 131, 139, 146, 155, 160, 165, 169, 179, 181, 186, 187, 204, 214, 214, 277, 304, 318, 346, 360, 369, 373, 378, 384, 406, 411, 419, 432, 450, 458, 467, 474, 502, 517, 541, 672, 672, 693, 700, 883, 883]}, "dispersion_cm-1": {"(ζ, 0, 0)": {"ζ = 0": [0, 0, 0, 37, 48, 57, 67, 83, 88, 90, 91, 97, 99, 108, 111, 112, 118, 119, 125, 130, 130, 133, 138, 141, 146, 151, 158, 172, 179, 192, 196, 212, 217, 242, 253, 269, 288, 311, 321, 342, 361, 386, 397, 406, 407, 416, 416, 421, 460, 482, 496, 535, 554, 560, 620, 623, 704, 717, 883, 917], "ζ = 1/2*": [26, 32, 35, 47, 53, 64, 77, 81, 82, 88, 88, 93, 97, 106, 107, 113, 117, 120, 121, 128, 133, 133, 140, 141, 156, 157, 171, 179, 181, 190, 198, 204, 217, 237, 247, 270, 284, 302, 333, 351, 356, 370, 389, 404, 410, 411, 424, 427, 452, 471, 509, 535, 541, 575, 621, 623, 718, 725, 887, 912], "ζ = 1": [33, 37, 52, 60, 64, 66, 68, 74, 81, 88, 94, 96, 97, 105, 107, 112, 115, 118, 120, 127, 129, 135, 135, 160, 163, 172, 181, 181, 182, 185, 187, 201, 217, 232, 246, 269, 280, 299, 344, 346, 355, 362, 384, 392, 414, 416, 420, 430, 458, 459, 512, 536, 538, 581, 621, 622, 727, 735, 890, 907]}, "(0, ζ, 0)": {"ζ = 0": [0, 0, 0, 48, 52, 63, 67, 82, 84, 90, 91, 98, 99, 108, 111, 112, 117, 119, 125, 130, 130, 132, 138, 141, 150, 151, 158, 172, 179, 192, 196, 211, 217, 223, 257, 269, 300, 311, 328, 337, 361, 386, 397, 406, 406, 407, 421, 422, 457, 482, 494, 535, 554, 558, 623, 674, 691, 704, 880, 883], "ζ = 1/2*": [44, 47, 53, 63, 70, 77, 80, 82, 87, 88, 91, 97, 98, 102, 107, 108, 116, 117, 125, 127, 135, 140, 141, 154, 157, 164, 176, 178, 185, 188, 194, 200, 209, 216, 278, 298, 321, 344, 359, 368, 377, 380, 391, 393, 413, 417, 436, 450, 460, 467, 469, 510, 515, 539, 670, 675, 689, 704, 882, 882], "ζ = 1": [33, 37, 52, 60, 64, 66, 68, 74, 81, 88, 94, 96, 97, 105, 107, 112, 115, 118, 120, 127, 129, 135, 135, 160, 163, 172, 181, 181, 182, 185, 187, 201, 217, 232, 246, 269, 280, 299, 344, 346, 355, 362, 384, 392, 414, 416, 420, 430, 458, 459, 512, 536, 538, 581, 621, 622, 727, 735, 890, 907]}, "(0, 0, ζ)": {"ζ = 0": [0, 0, 0, 37, 48, 53, 67, 82, 83, 90, 91, 97, 98, 108, 112, 112, 118, 125, 130, 130, 131, 137, 138, 146, 150, 151, 158, 172, 179, 193, 196, 213, 217, 224, 253, 269, 288, 311, 321, 329, 342, 361, 386, 397, 406, 409, 416, 421, 482, 485, 535, 537, 554, 566, 620, 623, 701, 704, 883, 883], "ζ = 1/4*": [11, 13, 28, 36, 46, 49, 69, 81, 83, 91, 92, 97, 98, 103, 110, 113, 120, 124, 130, 130, 131, 136, 138, 146, 151, 151, 158, 172, 181, 193, 195, 214, 217, 223, 254, 268, 288, 311, 321, 329, 342, 360, 386, 397, 406, 410, 416, 421, 482, 484, 535, 539, 554, 568, 621, 623, 700, 705, 883, 883], "ζ = 1/2": [16, 20, 35, 42, 44, 46, 71, 79, 84, 90, 93, 96, 97, 98, 110, 112, 122, 124, 129, 131, 133, 134, 137, 146, 151, 152, 158, 172, 184, 192, 194, 215, 217, 223, 254, 267, 289, 311, 321, 329, 342, 360, 386, 396, 406, 410, 416, 422, 482, 484, 536, 541, 554, 569, 621, 622, 699, 705, 882, 883]}}, "density_of_states": {"bin_width_cm-1": 50, "percent_of_modes": [4, 17, 18, 13, 5, 3, 4, 9, 7, 4, 4, 1, 2, 3, 2, 0, 0, 3, 0]}, "mean_frequency_cm-1": 280, "mean_frequency_by_element_cm-1": {"Gd": 131, "Se": 259, "Br": 94, "O": 414}, "debye_temperature_of_the_mean_frequency_K": 537, "widest_gap_cm-1": 141, "branch_groups": [{"branches": 54, "range_cm-1": [0, 581], "kinetic_energy_percent": {"O": 46, "Gd": 28, "Br": 17}}, {"branches": 4, "range_cm-1": [620, 739], "kinetic_energy_percent": {"O": 86, "Se": 14}}, {"branches": 2, "range_cm-1": [880, 917], "kinetic_energy_percent": {"O": 90}}], "zero_point_energy_meV_per_atom": 52.0, "vibrational_free_energy_meV_per_atom": {"50 K": 51, "100 K": 48, "200 K": 32, "298 K": 8, "600 K": -106, "1000 K": -313}, "vibrational_entropy_J_per_K_mol_atoms": {"50 K": 3.5, "100 K": 9.7, "200 K": 20.0, "298 K": 27.7, "600 K": 43.4, "1000 K": 55.7}, "isochoric_heat_capacity_J_per_K_mol_atoms": {"50 K": 6.2, "100 K": 11.8, "200 K": 17.8, "298 K": 20.7, "600 K": 23.6, "1000 K": 24.4}, "isochoric_specific_heat_at_298_K_J_per_g_K": 0.308, "mean_on_site_force_constant_N_per_m": {"Gd": 200, "Se": 514, "Br": 49, "O": 200}, "rms_displacement_along_one_axis_at_298_K_Å": {"Gd": 0.08, "Se": 0.085, "Br": 0.134, "O": 0.116}, "rms_displacement_along_one_axis_at_0_K_Å": {"Gd": 0.032, "Se": 0.038, "Br": 0.052, "O": 0.062}, "rms_displacement_by_axis_at_298_K_Å": {"Gd": {"a": 0.076, "b": 0.079, "c": 0.086}, "Se": {"a": 0.078, "b": 0.092, "c": 0.084}, "Br": {"a": 0.151, "b": 0.142, "c": 0.103}, "O": {"a": 0.098, "b": 0.124, "c": 0.124}}}, "ground_state": {"method": "r²SCAN", "program": "dft", "energy_above_hull_meV_per_atom": 0, "magnetic_order": "antiferromagnetic", "kind_of_order_is_decided_in_this_method": false}, "notes_on_the_results": {"notes": ["The zone's boundary is listed only where a wave doubles the cell. The softest mode there has 66% of its kinetic energy on Gd, 13% on O and 12% on Se, and moves the atoms mostly along a.", "The forces are those of its calculated antiferromagnetic order at 0 K.", "The remaining notes are on the crystal's structure and ground state.", "The magnetic order is undecided, since the lowest states are too close to rank with confidence."]}, "run_times": {"this_property": ["r²SCAN single point, 160 runs (spin-polarised): from 18 s (40 atoms, 16 k-points) to 79 s (80 atoms, 8 k-points) on 16 vCPUs, summing to 2.1 h.", "PBEsol single point, 2 runs (40 atoms, spin-polarised): 11 s (16 k-points) and 32 s (60 k-points) on 16 vCPUs (AMD EPYC).", "PBEsol relaxation (40 atoms, 16 k-points, spin-polarised, 8 steps): 25 s on 16 vCPUs (AMD EPYC).", "PBEsol single point with band energies, 2 runs (40 atoms, 60 k-points, spin-polarised): 38 s (bands at 26 k-points) and 57 s (bands at 44 k-points) on 16 vCPUs (AMD EPYC).", "PBEsol DFPT permittivity and Born charges with their ground state (40 atoms, 36 k-points, further k-points of its own for the field's response, spin-polarised): 2.8 min on 16 vCPUs (AMD EPYC).", "phonopy, phonon spectrum and thermal properties from given force constants (20 atoms): 6 s on 4 vCPUs (AMD EPYC).", "phonopy, phonon density of states from given force constants (20 atoms): 3 s on 4 vCPUs (AMD EPYC).", "phonopy, phonon dispersion from given force constants (20 atoms): 2 s on 4 vCPUs (AMD EPYC).", "Together these used 35 vCPU-hours."]}}